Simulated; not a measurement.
{"material": "amorphous As₃₅Se₃₅Te₃₀", "family": "infrared chalcogenide glasses", "design": {"base": "As", "second": "Te", "second_percent": 30, "third": "Se", "third_percent": 35, "fourth": null, "fourth_percent": 0}, "nominal_atomic_percent": {"As": 35.0, "Se": 35.0, "Te": 30.0}, "method": "One cell of this glass, which learned potentials quenched from the melt and DFT then relaxed. One cell's values scatter about the glass's. The melts were cooled under a load, which was chosen to bring six trial glasses near their measured densities. So fast a quench leaves more disorder than a real glass has, and the composition may really crystallise or unmix. VASP then calculated the cells in r²SCAN+rVV10 at one k-point, without spin. A cell counts as relaxed if no force is over 0.15 eV/Å. A learned potential proposes how the ions follow a strain or a field, and directions in which it slides are pinned. That can leave one cell's modulus a fifth too high. The moduli are Voigt's averages, an upper bound. Neighbours are counted within 0.4 Å of the sum of their covalent radii but not across four-membered rings, and their means are over the atoms. The mean bond length averages each kind of bond's median. The formation energy is from the elements' crystals and molecules, whose runs had their own cutoff and k-meshes, with no correction. The electrons' responses are plain r²SCAN's. The spectrum is of independent electrons on a finer mesh, with the empty bands raised by HSE06's shift. Tauc's line is fitted where α is 100,000 to 400,000 per cm. The index is at 1550 nm, from that spectrum alone. The index leaves out the defects' absorption, below the Tauc gap or under 0.25 eV in r²SCAN. A nearly gapless cell's index can be a fifth from the others'.", "check_against_measurements": {"summary": "Against measurements on chalcogenide films and glasses, this method's mean error, and its root-mean-square error in a change, were: density 3% low and 4% (32 cases, and 1 with no value); Young's modulus 14% low and 20% (32 cases); index 7% high and 11% (18 cases); dielectric constant κ 4% high and 24% (8 cases, and 2 with no value); Tauc gap 22% low and 29% (27 cases). Over amorphous materials of all sorts, they were 1% high and 2% for 50 bond lengths, and 1% high and 13% for 53 coordination numbers. Between like materials the Tauc gap did no better than predicting no change. There were too few cases to judge dielectric constant κ. No formation energy or thermal conductivity was compared.", "properties": {"density": {"bar": "met", "least_change_taken_as_resolved": "10%"}, "Young's modulus": {"bar": "missed, with an error in a change of 20%, against a bar of 13% and 44% for predicting no change", "least_change_taken_as_resolved": "22%"}, "refractive index": {"bar": "missed, with an error in a change of 11%, against a bar of 3.5% and 22% for predicting no change", "least_change_taken_as_resolved": "13%"}, "mean bond length": {"bar": "missed, with an error in a change of 2.7% among films, against a bar of 2% and 22% for predicting no change", "least_change_taken_as_resolved": "4%"}, "mean coordination number": {"bar": "missed, with an error in a change of 13% (15% among films), against a bar of 10% and 69% for predicting no change", "least_change_taken_as_resolved": "17%"}}, "failed": {"Tauc gap, between like materials": "an error in a change of 29%, against a bar of 9% and 24% for predicting no change"}}, "atoms_in_the_cell": {"As": 36, "Se": 36, "Te": 31}, "density_g_per_cm3": 4.939, "youngs_modulus_gpa": 19.643, "mean_coordination": 2.388, "mean_bond_length_angstrom": 2.552, "formation_energy_ev_per_atom": 0.033, "refractive_index": 3.645, "tauc_gap_ev": 0.829, "bulk_modulus_gpa": 15.253, "shear_modulus_gpa": 7.641, "hse06_gap_between_levels_at_gamma_ev": 1.238, "failures": ["It gave no response to a field. The electrons didn't reach self-consistency."], "structure_from_the_learned_potential": {"cubic_cell_side_angstrom": 14.723, "positions_angstrom": {"As": [[11.75, 6.216, 1.298], [14.016, 9.692, 11.374], [10.719, 0.904, 9.088], [8.377, 4.875, 3.249], [1.853, 8.368, 13.591], [14.062, 13.488, 1.222], [5.107, 13.415, 8.356], [5.719, 11.866, 3.005], [9.113, 6.427, 6.526], [8.46, 13.228, 10.625], [2.672, 5.773, 3.715], [8.65, 10.112, 12.721], [5.884, 5.527, 8.586], [3.381, 5.695, 11.773], [0.995, 0.671, 10.166], [4.334, 13.424, 5.976], [12.386, 12.849, 10.21], [7.147, 3.171, 0.42], [2.863, 0.663, 6.451], [5.602, 11.155, 10.954], [5.995, 6.002, 13.803], [12.935, 11.727, 6.723], [14.539, 5.018, 9.134], [12.496, 1.267, 6.396], [10.59, 13.75, 2.003], [3.512, 8.88, 2.925], [7.521, 0.004, 2.016], [14.459, 4.402, 5.752], [4.212, 0.794, 3.203], [3.592, 4.643, 1.665], [2.801, 13.924, 11.134], [13.072, 4.933, 12.553], [9.259, 7.957, 4.528], [3.237, 4.687, 6.75], [11.17, 7.819, 12.38], [1.639, 2.408, 11.968]], "Se": [[4.653, 6.675, 1.0], [0.266, 3.099, 7.716], [8.174, 4.414, 5.608], [7.669, 11.152, 9.676], [12.615, 5.755, 7.707], [5.952, 0.079, 4.794], [12.223, 11.213, 11.982], [13.705, 14.592, 11.37], [12.708, 7.874, 10.516], [1.679, 7.341, 11.382], [4.685, 5.632, 4.999], [12.742, 2.973, 13.98], [5.267, 3.71, 13.702], [11.031, 2.752, 7.636], [2.622, 3.951, 10.283], [5.309, 9.868, 1.72], [7.691, 12.31, 1.743], [5.304, 6.688, 10.629], [6.635, 13.989, 11.782], [12.478, 0.485, 1.759], [3.558, 1.083, 12.565], [1.1, 14.107, 7.244], [8.171, 5.298, 14.647], [13.354, 3.48, 10.66], [10.765, 5.474, 12.266], [14.037, 11.745, 8.885], [6.412, 3.554, 2.707], [7.479, 7.102, 3.208], [6.285, 9.753, 12.839], [14.274, 9.001, 13.701], [1.96, 3.641, 4.733], [1.98, 6.548, 7.356], [12.998, 2.801, 4.619], [10.738, 0.146, 5.017], [5.341, 0.416, 1.07], [9.082, 8.198, 11.309]], "Te": [[2.879, 11.925, 8.573], [13.866, 7.971, 7.103], [1.034, 12.463, 12.549], [8.252, 0.217, 8.32], [8.849, 0.678, 14.501], [3.086, 10.769, 13.408], [1.368, 10.115, 1.947], [4.208, 1.123, 8.761], [1.089, 0.138, 14.537], [0.981, 2.12, 1.901], [4.261, 9.52, 9.354], [11.493, 11.523, 3.165], [9.976, 1.932, 11.376], [10.303, 13.043, 14.215], [11.39, 6.398, 3.915], [11.52, 9.536, 6.925], [11.523, 9.903, 0.944], [0.606, 10.869, 5.875], [2.897, 13.197, 3.044], [8.148, 4.52, 9.44], [11.046, 3.68, 1.067], [7.02, 7.684, 7.59], [14.283, 6.08, 2.115], [6.431, 10.606, 5.246], [8.952, 8.993, 0.433], [0.38, 14.25, 3.54], [3.886, 9.614, 5.462], [1.271, 4.576, 0.281], [14.663, 8.891, 3.997], [7.261, 2.096, 10.686], [9.625, 13.135, 6.513]]}}, "structure_relaxed_by_dft": {"cubic_cell_side_angstrom": 14.725, "positions_angstrom": {"As": [[11.926, 6.186, 1.284], [13.971, 9.654, 11.256], [10.68, 1.11, 9.178], [8.179, 4.865, 3.311], [1.85, 8.345, 13.444], [14.084, 13.457, 1.345], [5.26, 13.362, 8.279], [5.707, 11.734, 3.014], [9.134, 6.581, 6.485], [8.398, 13.482, 10.718], [2.701, 5.777, 3.64], [8.738, 10.151, 12.82], [5.964, 5.686, 8.39], [3.234, 5.701, 11.737], [0.796, 0.713, 10.158], [4.45, 13.375, 5.89], [12.255, 12.825, 10.163], [7.029, 3.043, 0.651], [2.747, 0.425, 6.391], [5.624, 11.201, 11.105], [6.164, 5.827, 13.742], [12.864, 11.674, 6.601], [14.645, 4.964, 9.159], [12.54, 1.356, 6.447], [10.553, 13.68, 2.063], [3.526, 8.757, 2.854], [7.488, 14.653, 2.04], [14.514, 4.438, 5.768], [4.167, 0.882, 3.183], [3.613, 4.664, 1.554], [2.696, 14.003, 11.026], [13.022, 4.823, 12.557], [9.266, 7.978, 4.367], [3.337, 4.702, 6.729], [11.163, 7.842, 12.347], [1.403, 2.425, 12.004]], "Se": [[4.669, 6.666, 0.793], [0.341, 3.06, 7.692], [7.99, 4.604, 5.72], [7.769, 11.304, 9.923], [12.748, 5.715, 7.594], [5.887, 0.328, 4.834], [12.184, 11.171, 11.931], [13.636, 14.474, 11.431], [12.637, 7.826, 10.437], [1.746, 7.501, 11.168], [4.695, 5.805, 5.012], [12.622, 2.818, 13.879], [5.344, 3.561, 13.715], [10.964, 2.837, 7.559], [2.456, 3.913, 10.307], [5.307, 9.79, 1.648], [7.616, 12.264, 1.646], [5.398, 6.134, 10.741], [6.485, 14.302, 11.704], [12.438, 0.435, 1.806], [3.382, 1.06, 12.52], [1.11, 13.802, 7.441], [8.226, 5.092, 0.054], [13.283, 3.411, 10.615], [10.732, 5.493, 12.352], [13.871, 11.679, 8.83], [6.068, 3.702, 2.822], [7.386, 7.122, 3.152], [6.362, 10.01, 13.096], [14.271, 9.007, 13.596], [2.098, 3.636, 4.773], [1.992, 6.462, 7.541], [13.083, 2.838, 4.621], [10.874, 0.122, 5.083], [5.344, 0.461, 1.061], [8.995, 8.191, 11.42]], "Te": [[3.157, 11.657, 8.505], [14.004, 7.942, 7.096], [0.98, 12.445, 12.527], [8.264, 0.35, 8.344], [8.832, 0.709, 14.566], [3.055, 10.762, 13.42], [1.433, 10.059, 1.898], [4.123, 0.954, 8.669], [1.085, 0.073, 14.578], [0.988, 2.192, 1.847], [4.609, 9.406, 9.479], [11.463, 11.461, 3.207], [9.817, 2.191, 11.458], [10.248, 13.031, 14.252], [11.211, 6.189, 3.834], [11.594, 9.399, 6.706], [11.587, 9.895, 0.962], [0.632, 11.013, 5.785], [2.905, 13.259, 3.155], [8.182, 4.677, 9.326], [11.23, 3.669, 1.151], [7.125, 8.003, 7.691], [14.439, 6.1, 2.223], [6.542, 10.369, 5.159], [9.027, 8.966, 0.481], [0.409, 14.428, 3.57], [3.867, 9.754, 5.328], [1.168, 4.693, 0.221], [0.067, 8.857, 4.04], [7.165, 2.27, 10.604], [10.018, 13.254, 6.854]]}}, "run_times": ["melt and quench on a learned NEP in LAMMPS, and an anneal on PET-MAD-S 1.6, 6 runs (97 to 103 atoms): 970 to 1,230 s each on 4 vCPUs (AMD EPYC).", "r²SCAN+rVV10 relaxation in VASP, 6 runs (97 to 103 atoms): 638 to 3,373 s each on 16 vCPUs (AMD EPYC, Intel Xeon).", "r²SCAN response to a field in VASP (97 atoms): 1,353 s on 16 vCPUs (Intel Xeon).", "r²SCAN+rVV10 force constants in VASP (97 atoms): 674 s on 16 vCPUs (AMD EPYC).", "r²SCAN+rVV10 elastic constants in VASP, 6 runs (97 to 103 atoms): 923 to 2,077 s each on 16 vCPUs (AMD EPYC).", "HSE06 levels in VASP, 4 runs (97 to 103 atoms): 212 to 247 s each on 16 vCPUs (AMD EPYC).", "r²SCAN optical spectrum in VASP, 4 runs (97 to 103 atoms): 332 to 824 s each on 16 vCPUs (AMD EPYC, Intel Xeon).", "r²SCAN response to a field in VASP, with no result, 3 runs: 113 to 13,853 s each on 16 vCPUs (AMD EPYC, Intel Xeon)."]}